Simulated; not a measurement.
{"formula": "Mg2Co6C", "space_group": "Fm-3m", "property": "magnetic ground state among collinear orders", "method": {"name": "r²SCAN", "program": "dft", "known_error": "On metals of V to Ni other than oxides and halides in our tests, it told rightly whether a magnet has a net moment or is an antiferromagnet in 82 of 96, made strong magnets' net moments 14% too large on average, and gave moments to 13 of 22 that have no magnetic order. Its competing phases and elements may have used any of our builds. Put on one zero, their energies agreed within 0.13 meV per atom in nine of ten, but about one magnetic run in fifty ended in another state."}, "notes": ["The moments are spins alone, and a site's is that within a sphere whose radius is about 0.4 of its atom's shortest bond.", "The polarisation is averaged over about 0.1 eV.", "Moments that are too large can reverse the polarisation's sign, as they do in iron.", "r²SCAN puts the magnetic metals Cr, Fe and Co too low in energy beside many of their compounds, so one that has been made can seem unstable, most of all where that element is among its competing phases.", "In our tests r²SCAN made most magnetic metals' net moments too large, a few by over half. A weak moment can be several times too large, and even a large one may not be real."], "caution": "Some of these results are doubtful; see the notes after them.", "values": {"magnetic_order": "ferromagnetic", "kind_of_order_is_decided_in_this_method": true, "net_moment_μB_per_formula_unit": 7.14, "magnetisation_T": 0.82, "site_moments_μB": {"Mg": -0.09, "Co": 1.3, "C": -0.07}, "spin_polarisation_at_fermi_level_percent": 7, "list_of_orders": [{"order": "parallel spins", "energy_meV_per_magnetic_atom": 0}, {"order": "spins opposed in none of the Co–Co pairs at 2.54 Å, 2/3 at 2.70 Å and 2/3 at 3.70 Å", "energy_meV_per_magnetic_atom": 17.3}, {"order": "spins opposed in none of the Co–Co pairs at 2.54 Å, half at 2.70 Å and half at 3.70 Å", "energy_meV_per_magnetic_atom": 39}, {"order": "spins opposed in 2/3 of the Co–Co pairs at 2.54 Å, 2/3 at 2.70 Å and 2/3 at 3.70 Å", "energy_meV_per_magnetic_atom": 51}]}, "structure": {"cell": {"a": 7.4}, "sites": [["Mg", "8c", 0.25, 0.25, 0.25], ["Co", "24e", 0.2577, 0, 0], ["C", "4a", 0, 0, 0]], "relaxed_in": "r²SCAN", "starting_structure": "a calculated one from the Alexandria database"}, "ground_state": {"method": "r²SCAN", "program": "dft", "energy_above_hull_meV_per_atom": 160}, "notes_on_the_results": {"notes": ["By their coarse meshes of k-points, the list's energies can be several meV off.", "This is the lowest state found from ten collinear starts. The list's distances and energies, per Co, are from rougher runs with fewer k-points, on the structure relaxed from parallel spins. With the two compared states relaxed and with the full k-points, the best other state lies 4.6 meV per Co higher. The list leaves out further states, from +53 up."]}}